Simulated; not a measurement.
{"formula": "Bi12TiO20", "space_group": "I23", "property": "doping limits", "method": {"name": "r²SCAN supercells of the charged native defects, at one k-point, corrected for their size, and set against HSE06's band edges", "program": "VASP 6.6.1, with our DFT code for the band edges and the permittivity, and pydefect 0.10.1 for the correction", "known_error": "Where two crystals' limits differed by 0.75 eV or more, the one with the lower value had reached the higher measured carrier density in 26 of 26 p-type pairs, mostly against three oxides, and 36 of 47 n-type ones, and in wide gaps the limits can be too hopeful by 0.7 eV or more."}, "notes": ["A limit is the Fermi level at which the first of these native defects costs nothing, and says nothing of whether a dopant dissolves or is shallow.", "The remaining notes are on the crystal's structure and ground state.", "With spin–orbit coupling a gap in r²SCAN is usually too narrow, so it needn't be nearer the real one than the gap without."], "caution": "The crystal's structure or ground state is in some doubt; see the notes after the results.", "values": {"host_band_gap_eV": 3.53, "p_type_limit_above_valence_band_eV": 1.27, "n_type_limit_below_conduction_band_eV": 0.76, "growth_for_these_limits": "the best for each doping"}, "structure": {"cell": {"a": 10.216}, "sites": [["Bi", "24f", 0.0159, 0.1769, 0.3189], ["Ti", "2a", 0, 0, 0], ["O", "8c", 0.1932, 0.1932, 0.1932], ["O", "8c", 0.3967, 0.3967, 0.3967], ["O", "24f", 0.0125, 0.3667, 0.7479]], "relaxed_in": "r²SCAN", "starting_structure": "a calculated one from the Materials Project"}, "ground_state": {"method": "r²SCAN", "program": "our DFT code", "energy_above_hull_meV_per_atom": 0, "magnetic_order": "none"}, "notes_on_the_results": {"notes": ["The limits are from vacancies of Bi, Ti and O; the vacancy of a whole TiO₄ ion; interstitial Bi, Ti and O; the antisites O on Ti, O on Bi, Ti on O, Ti on Bi, Bi on O and Bi on Ti. Net charges are in brackets, with any spin. With its electrons paired, each is taken at its usual charges, or, if it has none, at growing charges of both signs, up to one that is too great for it, and beyond 4 only as far as its ions' full charges lead. Unpaired electrons are tried where one of those states has a level for them. A listed state needn't be the defect's stable one anywhere in the gap, and at a high charge may include carriers that the host traps beside it. No molecular ion was calculated as an interstitial. The supercell has 66 atoms, and its images lie 10.2 Å apart. There, at one mean-value k-point, away from Γ, VASP relaxed 116 defect structures with PBEsol, and then, with r²SCAN, each defect's best at each charge that it held. A relaxation stops, often at its first step in the second functional, once it is predicted to gain under 4 meV more in the first or 8 meV in the second, and that gain is counted. One that runs out of steps may have up to 50 meV left. The size correction (after Kumagai and Oba) uses a static permittivity of 42.", "Aligned by the mean electrostatic potential, HSE06's valence-band top lies 0.49 eV below r²SCAN's, and its conduction-band bottom 0.21 eV above r²SCAN's, whose gap is 2.83 eV with the supercell's settings. These values leave out spin–orbit coupling, which narrows the ground state's gap by 0.29 eV. HSE06 can make a gap this wide too narrow, and both limits too hopeful. In our tests the limits were up to 0.7 eV too hopeful in main-group oxides and nitrides, and the gaps fell shortest in salts, while those of titanates and a tantalate were about right. The chemical potentials are bounded by the crystal's competing phases, calculated in our DFT code with r²SCAN at 0 K, and by O₂ at 1000 K and 1 bar, with free energies from CODATA and the NIST-JANAF tables. Any lower form of its own formula is ignored.", "p-type limit: 1.27 eV, counted from the valence-band top into the gap. With the Fermi level there, the TiO₄ vacancy (4+) costs nothing. This is in the growth that favours p-type doping most, with chemical potentials, counted from the elements at 0 K, of −1.58 eV for Bi, −7.99 eV for Ti and −1.10 eV for O, in equilibrium with O₂ gas at 1000 K and 1 bar and solid Bi₄Ti₃O₁₂ from the Materials Project.", "In that growth, with the Fermi level at the valence-band top, the formation energies, in the order in which the donors would pin it, are −5.07 eV for the TiO₄ vacancy (4+), −2.23 eV for the O vacancy (2+), −5.05 eV for Ti on O (6+), −3.97 eV for Bi on O (5+), −2.34 eV for the TiO₄ vacancy (3+, spin 1/2), −1.65 eV for interstitial Bi (3+), −2.62 eV for Ti on O (5+, spin 1/2), −2.05 eV for Bi on O (4+, spin 1/2), −1.67 eV for interstitial Ti (4+), −0.68 eV for Bi on O (3+), −0.22 eV for Ti on Bi (+), −0.25 eV for Ti on O (4+), 0.07 eV for Bi on Ti (+), 0.36 eV for interstitial Ti (3+, spin 1/2), 1.11 eV for interstitial Bi (2+, spin 1/2), 2.55 eV for Ti on O (3+, spin 1/2), 2.30 eV for Bi on O (2+, spin 1/2), 4.43 eV for O on Ti (2+), 4.82 eV for Ti on O (2+), 4.61 eV for O on Bi (+), 4.77 eV for Bi on O (+) and 4.83 eV for O on Ti (+, spin 1/2). For a lower form of O on Ti (2+) and O on Ti (4+) there is only a rough estimate from PBEsol, by which each would pin the Fermi level later. Around the TiO₄ vacancy (4+), its 12 nearest Bi (at first 3.73 Å away) move about 0.1 Å outwards, counted from where the ion's middle was.", "n-type limit: 0.76 eV, counted from the conduction-band bottom into the gap. With the Fermi level there, the Ti vacancy (4−) costs nothing. This is in the growth that favours n-type doping most, with chemical potentials, counted from the elements at 0 K, of 0.00 eV for Bi, −5.88 eV for Ti and −2.16 eV for O, in equilibrium with elemental Bi and solid Bi₄Ti₃O₁₂ from the Materials Project.", "In that growth, with the Fermi level at the conduction-band bottom, the formation energies, in the order in which the acceptors would pin it, are −3.03 eV for the Ti vacancy (4−), −4.08 eV for O on Ti (6−), −1.66 eV for the Bi vacancy (3−), −0.83 eV for interstitial O (2−), −1.88 eV for O on Bi (5−), −0.53 eV for interstitial O (3−, spin 1/2), −0.16 eV for Bi on Ti (−), −0.09 eV for O on Bi (4−, spin 1/2), 0.03 eV for O on Ti (4−), 1.11 eV for O on Bi (3−), 1.92 eV for O on Ti (3−, spin 1/2), 3.40 eV for Bi on O (4−, spin 1/2), 3.30 eV for Bi on O (3−), 1.31 eV for interstitial O (−, spin 1/2), 5.52 eV for Ti on O (4−), 3.32 eV for Bi on O (2−, spin 1/2), 3.33 eV for O on Bi (2−, spin 1/2), 5.96 eV for Ti on O (3−, spin 1/2), 4.19 eV for O on Ti (2−), 6.56 eV for Ti on O (2−), 3.34 eV for Bi on O (−), 5.49 eV for O on Bi (−), 5.99 eV for O on Ti (−, spin 1/2) and 7.37 eV for Ti on O (−, spin 1/2). Where a defect costs more at a greater charge, by these energies it never takes that charge with the Fermi level in the gap. For a lower form of Ti on O (2−), a lower form of Ti on O (4−) and a lower form of Bi on O (−) there is only a rough estimate from PBEsol, by which each would pin the Fermi level later. Around the Ti vacancy (4−), its 4 nearest O (at first 1.83 Å away) move about 0.65 Å outwards.", "Interstitial Bi (5+), interstitial Bi (4+), O on Bi (3+), O on Bi (2+) and Ti on O (7+) are left out, since each doesn't hold that charge here, and takes electrons from the valence band or from distant atoms. Ti on O (+) is left out, since it doesn't hold that charge here, and gives electrons to the conduction band or to distant atoms. Whether a defect holds a charge was tested only in PBEsol or r²SCAN, so a state that is left out might be held with the Fermi level between r²SCAN's band edge and HSE06's. A hole or an electron in a wide orbital that is made of a band's own states is taken to move with that band's edge from r²SCAN to HSE06. The formation energies above include that change, which is 0.21 eV for interstitial O (3−, spin 1/2), 0.21 eV for Ti on O (−, spin 1/2), 0.42 eV for Bi on O (3−), 0.21 eV for Bi on O (2−, spin 1/2) and 0.42 eV for Bi on O (4−, spin 1/2).", "The remaining notes are on the crystal's structure and ground state.", "The ground state's band edges weren't searched for again with spin–orbit coupling, so its gap with that may be too wide.", "Without spin–orbit coupling, a wide gap in r²SCAN of an oxide of Bi is typically within about 10% of the measured edge of absorption."]}, "run_times": {"this_property": ["Our DFT code, r²SCAN single point (33 atoms, 5×5×5 k-mesh): 18 s on 16 vCPUs (AMD EPYC).", "Our DFT code, HSE06 single point with band energies (33 atoms, 3×3×3 k-mesh, bands at 2 k-points): 2.4 min on 16 vCPUs (AMD EPYC).", "Our DFT code, r²SCAN single point with band energies (33 atoms, 32 k-points, bands at 4 k-points): 29 s on 4 vCPUs (AMD EPYC).", "Our DFT code, r²SCAN DFPT Γ-point phonons, permittivity and Born charges with their ground state (33 atoms, 3×3×3 k-mesh, further k-points of its own for the field's response): 3.2 min on 16 vCPUs (AMD EPYC).", "pydefect, finite-size charge corrections, 163 runs: 2 to 4 s each on 4 vCPUs, summing to 7.1 min.", "Its runs, timed or not, include those on the perfect crystal, and any on an element, but not those behind its hull of competing phases."]}}